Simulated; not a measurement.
{"formula": "Hg2MnTe3", "space_group": "P3m1", "property": "effective masses", "method": {"name": "r²SCAN+rVV10 without spin–orbit coupling or phonons, as the bare bands' conductivity masses, averaged over each edge's carriers at 300 K", "program": "The DFT code and BoltzTraP2 26.3.1", "known_error": "We have no test on magnets, whose masses depend strongly on the functional."}, "notes": ["A carrier's mass is the harmonic mean over directions.", "The distance to the next band is the least at one k-point, among the states within 0.1 eV of the edge.", "The masses are averaged over magnetic domains.", "The moments are held in their order, which a real crystal may have lost at 300 K. Another order, even of nearly the same energy, can halve or double a heavy mass.", "The remaining notes are on the crystal's structure and ground state.", "A non-collinear magnetic order, of which none was calculated, may be lower.", "The ground state's two gaps alone don't show whether spin–orbit coupling has inverted the bands.", "r²SCAN+rVV10 can choose the wrong magnetic order, or give one to a crystal that really has none."], "caution": "Some of these results are doubtful; see the notes after them.", "structure": {"cell": {"a": 4.565, "c": 11.102}, "sites": [["Hg", "1a", 0, 0, 0], ["Hg", "1b", "1/3", "2/3", 0.3419], ["Mn", "1c", "2/3", "1/3", 0.6654], ["Te", "1a", 0, 0, 0.2533], ["Te", "1b", "1/3", "2/3", 0.5972], ["Te", "1c", "2/3", "1/3", 0.9101]], "relaxed_in": "r²SCAN+rVV10", "starting_structure": "a calculated one from the Materials Project"}, "values": {"electron_mass_mₑ": 0.053, "electron_masses_by_direction_mₑ": {"in the ab plane": 0.044, "along c": 0.093}, "electron_density_of_states_mass_mₑ": 0.049, "effective_density_of_conduction_states_at_300_K_per_cm3": 2.7e+17, "distance_to_the_next_conduction_band_of_its_spin_eV": 0.96, "hole_mass_mₑ": 0.52, "hole_masses_by_direction_mₑ": {"in the ab plane": 0.38, "along c": 2.1}, "hole_density_of_states_mass_mₑ": 0.86, "effective_density_of_valence_states_at_300_K_per_cm3": 2e+19, "distance_to_the_next_valence_band_of_its_spin_eV": 0.0}, "ground_state": {"method": "r²SCAN+rVV10", "program": "dft", "energy_above_hull_meV_per_atom": 17, "magnetic_order": "antiferromagnetic"}, "notes_on_the_results": {"notes": ["Spin–orbit coupling, which is left out, takes much of r²SCAN+rVV10's gap, so the real masses may be far from these, and even several times lighter.", "The gap of these bands, 0.29 eV, is well under HSE06's, 0.71, so a light band's mass is probably too light.", "The real crystal may be a metal, without these band edges.", "The magnetic cell is twice as large as the crystal's primitive cell. That folds the bands, so the next band can be the same one, brought from another wavevector.", "The remaining notes are on the crystal's structure and ground state.", "In its magnetic order, a distortion strains the crystal by up to 0.3% and shifts atoms by up to 0.02 Å, which is averaged out in the structure that is given.", "Calculated moments can open a gap as narrow as this crystal's in one that is really a metal, as r²SCAN's do in TaSe₂, though a real gap may also be wider."]}, "run_times": {"this_property": ["r²SCAN+rVV10 single point with band energies, 7 runs (12 atoms, 96 k-points, spin-polarised): from 18 s (bands at 1 k-point) to 3.1 min (bands at 320 k-points) on 16 vCPUs, summing to 9.6 min.", "BoltzTraP2, band interpolation and Boltzmann transport (12 atoms, 10 bands, 734 irreducible k-points): 15 s on 4 vCPUs (AMD EPYC).", "Together these used 2.6 vCPU-hours."]}}